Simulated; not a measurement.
{"material": "amorphous Al₀.₇Ga₀.₃O₁.₅ on Si", "family": "amorphous insulators on silicon, germanium and other cubic channels", "design": {"channel": "Si", "host": "Al", "guest": "Ga", "share": 0.3, "nitrogen": 0}, "what": "one periodic stack of amorphous Al₀.₇Ga₀.₃O₁.₅ and Si(001), with two interfaces", "formula": "Al38Ga16O97Si88", "method": "A stack is periodic, with two abrupt interfaces on Si(001), and has no native oxide, interlayer, hydrogen or fixed charge. The insulator has just enough extra anions to take the electrons of the faces' cut bonds. The insulator was melted and quenched between the faces by the learned potential PET-MAD, with every mass set to 25 u, under restraints that keep the channel whole, its back bonds free of anions, the anions apart and the film unpolarised. Then r²SCAN relaxed it for up to about eight steps at one k-point, with the channel's inner planes held, and lined up the two sides by the potentials at their atoms. The insulator's edges are medians over 6 cells of the glass alone, which PET-MAD quenched and r²SCAN relaxed. They are from PBE0 with 1/ε∞ of exact exchange, in one snapshot of PET-MAD's zero-point and 300 K vibrations. The channel's edges are HSE06's at r²SCAN's lattice, with the valence edge raised as spin–orbit coupling raises r²SCAN's. The code is our DFT code, but for the channel's lattice and spin–orbit shift and the glass's ε∞, which are VASP's.", "check_against_measurements": {"summary": "This method failed its check, against internal photoemission from one group on 12 channels and photoemission from seven groups on silicon. Between channels, a change in the insulator's conduction edge over the channel's valence edge was 0.68 eV off (root mean square), where 0.5 was allowed and predicting no change gives 0.70. A change of insulator was 0.69 eV off for electrons, against 0.64, and 0.87 for holes, against 0.92. Without silica, both were about twice as far off as predicting no change. Against internal photoemission, the conduction edges of insulators other than silica lay 0.5 eV too low on silicon, on average, and 0.5 eV too high on germanium. Barriers for holes were 0.7 eV too high on average, and Al₂O₃'s and HfO₂'s on silicon 0.9 to 2.3 eV too high. Nine of the alloy channels weren't compared, SiGe among them. The channel's gap, which the barrier for electrons subtracts, is unchecked, as are the density, the permittivity and the bonds.", "properties": {}}, "caveats": ["The potential feels no long-range field, and it sets where the ions near the interface end up, and so the interface's dipole. Melting eight pairs again in r²SCAN moved their mean barriers by up to 0.7 eV, and the standard errors leave that out.", "A stack has a gap if r²SCAN gives it over 0.3 eV at its one k-point. The others are averaged in, and the mean is unsound if they are the majority.", "By our own rule, a cell is partly crystallised if its cations' strongest Bragg peak is over half a perfect crystal's. Glassy ones have 0.15 to 0.4 of it, and some lie between.", "The hybrid's gaps of these glasses can miss those of real films by about 2 eV either way. Silica's is 9.9 eV against a measured 8.9 (Afanas'ev and Stesmans, 2000)."], "why_null": "On silicon, melts by this potential put the conduction edges of Al₂O₃, AlN and ZrO₂ 0.9 to 1.7 eV below those from internal photoemission, so such melts' barriers are left null where the cations are mostly Al or mostly Zr.", "against_photoemission": "This very pair wasn't compared. In the check's Al₂O₃ on Si, the insulator's conduction edge over the channel's valence edge is 1.37 eV below the median of 4 series of measurements (whose values span 0.6 eV), and the barrier for holes is 1.87 eV above the median of 6 series of measurements (whose values span 1.0 eV). This design may miss by another amount.", "this_stack": {"electron_barrier_ev": null, "hole_barrier_ev": null, "r2scan_gap_at_one_k_point_ev": 0.239}, "mean_of_all_stacks": {"electron_barrier_ev": null, "hole_barrier_ev": null, "percent_with_a_gap": 20.0}, "partly_crystallised": false, "strongest_bragg_peak_of_the_cations": 0.252, "mean_atom_of_the_channel_faces": {"bonds_to_insulator_anions": 2.0, "bonds_to_insulator_cations": 0.062, "bonds_along_the_face": 0.0, "share_with_under_four_bonds": 0.0}, "largest_force_left_ev_angstrom": 0.296, "quench_ps": 13.8, "structure_from_learned_potential": {"lattice_angstrom": [[10.88, 0.0, 0.0], [0.0, 10.88, 0.0], [0.0, 0.0, 31.851]], "sites_fractional": [["Si", 0.0111, 0.0096, 0.4313], ["Si", 0.2157, 0.2268, 0.4282], ["Si", 0.0328, 0.5295, 0.4299], ["Si", 0.2348, 0.7458, 0.4335], ["Si", 0.5273, 0.0315, 0.4289], ["Si", 0.7411, 0.2273, 0.4222], ["Si", 0.5315, 0.516, 0.4292], ["Si", 0.7408, 0.7256, 0.4231], ["Si", 0.1224, 0.3765, 0.3859], ["Si", 0.3736, 0.1276, 0.3871], ["Si", 0.1281, 0.8775, 0.3868], ["Si", 0.3751, 0.6265, 0.3907], ["Si", 0.6278, 0.3728, 0.3837], ["Si", 0.8802, 0.1157, 0.3827], ["Si", 0.6284, 0.8802, 0.3867], ["Si", 0.8869, 0.6228, 0.3829], ["Si", 0.9991, 0.2515, 0.3419], ["Si", 0.2522, 0.0009, 0.3429], ["Si", 0.0044, 0.7554, 0.3417], ["Si", 0.2535, 0.5015, 0.3441], ["Si", 0.4967, 0.2514, 0.3422], ["Si", 0.7509, 0.9969, 0.341], ["Si", 0.499, 0.7509, 0.3446], ["Si", 0.7537, 0.4994, 0.3416], ["Si", 0.125, 0.125, 0.2989], ["Si", 0.375, 0.375, 0.2989], ["Si", 0.125, 0.625, 0.2989], ["Si", 0.375, 0.875, 0.2989], ["Si", 0.625, 0.125, 0.2989], ["Si", 0.875, 0.375, 0.2989], ["Si", 0.625, 0.625, 0.2989], ["Si", 0.875, 0.875, 0.2989], ["Si", 0.0, 0.0, 0.2562], ["Si", 0.25, 0.25, 0.2562], ["Si", 0.0, 0.5, 0.2562], ["Si", 0.25, 0.75, 0.2562], ["Si", 0.5, 0.0, 0.2562], ["Si", 0.75, 0.25, 0.2562], ["Si", 0.5, 0.5, 0.2562], ["Si", 0.75, 0.75, 0.2562], ["Si", 0.125, 0.375, 0.2135], ["Si", 0.375, 0.125, 0.2135], ["Si", 0.125, 0.875, 0.2135], ["Si", 0.375, 0.625, 0.2135], ["Si", 0.625, 0.375, 0.2135], ["Si", 0.875, 0.125, 0.2135], ["Si", 0.625, 0.875, 0.2135], ["Si", 0.875, 0.625, 0.2135], ["Si", 0.0, 0.25, 0.1708], ["Si", 0.25, 0.0, 0.1708], ["Si", 0.0, 0.75, 0.1708], ["Si", 0.25, 0.5, 0.1708], ["Si", 0.5, 0.25, 0.1708], ["Si", 0.75, 0.0, 0.1708], ["Si", 0.5, 0.75, 0.1708], ["Si", 0.75, 0.5, 0.1708], ["Si", 0.125, 0.125, 0.1281], ["Si", 0.375, 0.375, 0.1281], ["Si", 0.125, 0.625, 0.1281], ["Si", 0.375, 0.875, 0.1281], ["Si", 0.625, 0.125, 0.1281], ["Si", 0.875, 0.375, 0.1281], ["Si", 0.625, 0.625, 0.1281], ["Si", 0.875, 0.875, 0.1281], ["Si", 0.9971, 0.0058, 0.0869], ["Si", 0.2504, 0.25, 0.0837], ["Si", 0.0022, 0.4998, 0.0829], ["Si", 0.2478, 0.7495, 0.0876], ["Si", 0.5029, 0.0003, 0.0845], ["Si", 0.7472, 0.2535, 0.0833], ["Si", 0.5077, 0.4974, 0.0849], ["Si", 0.7534, 0.7421, 0.0837], ["Si", 0.1279, 0.375, 0.0387], ["Si", 0.3871, 0.135, 0.041], ["Si", 0.125, 0.8808, 0.0476], ["Si", 0.3759, 0.625, 0.0477], ["Si", 0.6331, 0.3828, 0.0366], ["Si", 0.8739, 0.1255, 0.0421], ["Si", 0.6236, 0.8659, 0.0427], ["Si", 0.8833, 0.6248, 0.037], ["Si", 0.9829, 0.2624, 0.9973], ["Si", 0.2723, 0.9844, 0.0075], ["Si", 0.9894, 0.7853, 0.0002], ["Si", 0.2775, 0.4917, 0.0012], ["Si", 0.4856, 0.2811, 0.9941], ["Si", 0.7668, 0.9743, 0.0033], ["Si", 0.4693, 0.7657, 0.0019], ["Si", 0.7846, 0.4814, 0.9902], ["O", 0.5112, 0.0461, 0.895], ["O", 0.5668, 0.4751, 0.6459], ["Al", 0.5125, 0.0069, 0.6224], ["Al", 0.8689, 0.8444, 0.5054], ["Al", 0.2067, 0.9245, 0.6208], ["O", 0.1239, 0.0456, 0.5965], ["O", 0.7697, 0.9375, 0.7719], ["Al", 0.6312, 0.2661, 0.5754], ["O", 0.628, 0.3785, 0.7804], ["Al", 0.1598, 0.5232, 0.6951], ["Ga", 0.3757, 0.8409, 0.7629], ["O", 0.856, 0.2953, 0.7753], ["O", 0.7271, 0.0071, 0.6837], ["O", 0.3388, 0.2433, 0.6204], ["Al", 0.1001, 0.7769, 0.7846], ["O", 0.0633, 0.7666, 0.9568], ["O", 0.9446, 0.0333, 0.8119], ["O", 0.6778, 0.925, 0.8546], ["O", 0.0383, 0.4098, 0.7084], ["Al", 0.324, 0.0975, 0.788], ["O", 0.0395, 0.8814, 0.7482], ["Al", 0.833, 0.6038, 0.797], ["Al", 0.5381, 0.7715, 0.5766], ["Ga", 0.8471, 0.1366, 0.6664], ["O", 0.206, 0.0176, 0.9621], ["O", 0.2513, 0.5727, 0.9603], ["Al", 0.3694, 0.1996, 0.6724], ["O", 0.8809, 0.3644, 0.9829], ["Ga", 0.8859, 0.5942, 0.5058], ["O", 0.3513, 0.9913, 0.6136], ["O", 0.7388, 0.314, 0.6104], ["O", 0.0614, 0.211, 0.8696], ["O", 0.6956, 0.1781, 0.8235], ["Ga", 0.9196, 0.2088, 0.9008], ["O", 0.978, 0.5622, 0.8908], ["O", 0.9141, 0.8156, 0.64], ["O", 0.4706, 0.0635, 0.808], ["Ga", 0.7613, 0.8587, 0.6535], ["O", 0.9784, 0.2138, 0.5327], ["O", 0.2939, 0.206, 0.909], ["O", 0.1818, 0.7595, 0.6182], ["Al", 0.2792, 0.5461, 0.7926], ["O", 0.9754, 0.4855, 0.4747], ["Al", 0.6167, 0.4945, 0.5226], ["O", 0.3799, 0.2418, 0.7723], ["O", 0.9589, 0.0807, 0.7138], ["O", 0.5798, 0.1121, 0.5876], ["Al", 0.4492, 0.2003, 0.9017], ["O", 0.7792, 0.5088, 0.8387], ["O", 0.9509, 0.9465, 0.4722], ["Al", 0.9866, 0.39, 0.6566], ["O", 0.2693, 0.0633, 0.5258], ["O", 0.4392, 0.5327, 0.8064], ["Ga", 0.1623, 0.8714, 0.9304], ["O", 0.2535, 0.7178, 0.7659], ["O", 0.2073, 0.1204, 0.8231], ["Ga", 0.9882, 0.1502, 0.5888], ["Ga", 0.5111, 0.9482, 0.8465], ["Al", 0.2685, 0.7742, 0.8489], ["O", 0.0281, 0.4306, 0.815], ["O", 0.1999, 0.6304, 0.835], ["O", 0.2838, 0.9819, 0.7513], ["O", 0.9763, 0.681, 0.8069], ["O", 0.3765, 0.3831, 0.9902], ["Al", 0.8429, 0.3012, 0.5114], ["Ga", 0.7335, 0.0518, 0.5619], ["O", 0.3672, 0.8753, 0.9935], ["O", 0.8271, 0.0749, 0.8854], ["Al", 0.2991, 0.6452, 0.622], ["O", 0.6835, 0.667, 0.7858], ["O", 0.1213, 0.2725, 0.7692], ["Al", 0.7193, 0.2812, 0.7452], ["O", 0.4872, 0.7024, 0.9568], ["Ga", 0.684, 0.7999, 0.7492], ["Al", 0.7158, 0.4027, 0.6527], ["Al", 0.8347, 0.4985, 0.8953], ["O", 0.2988, 0.59, 0.6743], ["Al", 0.783, 0.0344, 0.8294], ["Al", 0.2427, 0.3723, 0.6033], ["Ga", 0.137, 0.0287, 0.7147], ["O", 0.846, 0.0669, 0.608], ["O", 0.7789, 0.4609, 0.5217], ["O", 0.759, 0.5277, 0.9428], ["Al", 0.5021, 0.527, 0.5952], ["O", 0.6348, 0.1326, 0.4393], ["O", 0.1326, 0.6368, 0.4429], ["Al", 0.5734, 0.5378, 0.7763], ["O", 0.8765, 0.8806, 0.9891], ["Al", 0.0886, 0.0232, 0.8411], ["Al", 0.3626, 0.9266, 0.5056], ["Al", 0.1428, 0.2884, 0.8259], ["Ga", 0.445, 0.5017, 0.6886], ["O", 0.7682, 0.7403, 0.7015], ["Al", 0.9199, 0.9854, 0.7578], ["O", 0.8524, 0.4957, 0.6599], ["O", 0.4705, 0.9884, 0.4722], ["O", 0.4433, 0.8613, 0.5474], ["O", 0.5456, 0.396, 0.5615], ["O", 0.631, 0.6272, 0.4287], ["Ga", 0.2771, 0.1255, 0.58], ["O", 0.4883, 0.0829, 0.6735], ["O", 0.9405, 0.7243, 0.5335], ["O", 0.2776, 0.8194, 0.4749], ["O", 0.1864, 0.2732, 0.5641], ["O", 0.8221, 0.335, 0.8853], ["O", 0.972, 0.239, 0.64], ["O", 0.4515, 0.6864, 0.6145], ["O", 0.3832, 0.3445, 0.6972], ["Ga", 0.7742, 0.3346, 0.8278], ["O", 0.8256, 0.2821, 0.4588], ["O", 0.4155, 0.5369, 0.8915], ["O", 0.2326, 0.1702, 0.7018], ["Al", 0.4057, 0.433, 0.8524], ["O", 0.0233, 0.201, 0.9499], ["O", 0.2604, 0.402, 0.8293], ["Ga", 0.15, 0.1993, 0.5104], ["O", 0.5331, 0.5813, 0.7266], ["O", 0.5284, 0.4775, 0.4782], ["O", 0.4076, 0.8274, 0.8241], ["O", 0.1325, 0.442, 0.6384], ["O", 0.1471, 0.9143, 0.6723], ["O", 0.5351, 0.8854, 0.7377], ["O", 0.1492, 0.8693, 0.8279], ["O", 0.1107, 0.1206, 0.4484], ["O", 0.8721, 0.5322, 0.7492], ["Al", 0.0499, 0.568, 0.8439], ["O", 0.6966, 0.0257, 0.9626], ["Ga", 0.6786, 0.0193, 0.9078], ["Al", 0.3644, 0.6381, 0.928], ["O", 0.2368, 0.476, 0.7442], ["Al", 0.0566, 0.7807, 0.6586], ["O", 0.1024, 0.995, 0.8955], ["O", 0.0436, 0.6488, 0.6913], ["O", 0.7553, 0.2852, 0.6917], ["O", 0.2834, 0.7764, 0.9036], ["O", 0.3332, 0.5033, 0.5942], ["Al", 0.9923, 0.3814, 0.7619], ["Al", 0.879, 0.6103, 0.7002], ["O", 0.754, 0.9149, 0.5345], ["O", 0.2425, 0.2888, 0.4737], ["O", 0.4873, 0.29, 0.8539], ["O", 0.5282, 0.2418, 0.9476], ["Al", 0.262, 0.3068, 0.7396], ["O", 0.7963, 0.7322, 0.4713], ["O", 0.6157, 0.8736, 0.6182], ["Al", 0.5366, 0.2186, 0.8008], ["Al", 0.1591, 0.1355, 0.9207], ["Al", 0.5902, 0.0351, 0.715], ["O", 0.7284, 0.2079, 0.5354], ["O", 0.6118, 0.1605, 0.7479], ["O", 0.5914, 0.6234, 0.5573]]}, "structure_after_r2scan": {"lattice_angstrom": [[10.88, 0.0, 0.0], [0.0, 10.88, 0.0], [0.0, 0.0, 31.851]], "sites_fractional": [["Si", 0.0111, 0.0124, 0.4301], ["Si", 0.2165, 0.2304, 0.4271], ["Si", 0.0293, 0.5303, 0.4288], ["Si", 0.2313, 0.7457, 0.432], ["Si", 0.5238, 0.0328, 0.4285], ["Si", 0.7366, 0.2277, 0.4208], ["Si", 0.5294, 0.5174, 0.4285], ["Si", 0.7388, 0.7245, 0.4211], ["Si", 0.1205, 0.3775, 0.3855], ["Si", 0.3725, 0.1284, 0.3866], ["Si", 0.1262, 0.8784, 0.3863], ["Si", 0.3738, 0.6268, 0.3908], ["Si", 0.6248, 0.3744, 0.3833], ["Si", 0.8778, 0.1168, 0.3827], ["Si", 0.6261, 0.8809, 0.387], ["Si", 0.8846, 0.6221, 0.3817], ["Si", 0.9984, 0.2508, 0.3416], ["Si", 0.2513, 0.001, 0.3425], ["Si", 0.0037, 0.7552, 0.3412], ["Si", 0.2531, 0.5019, 0.3438], ["Si", 0.4962, 0.2514, 0.3417], ["Si", 0.7498, 0.9962, 0.3409], ["Si", 0.4986, 0.7502, 0.3443], ["Si", 0.7521, 0.4983, 0.3409], ["Si", 0.125, 0.125, 0.2989], ["Si", 0.375, 0.375, 0.2989], ["Si", 0.125, 0.625, 0.2989], ["Si", 0.375, 0.875, 0.2989], ["Si", 0.625, 0.125, 0.2989], ["Si", 0.875, 0.375, 0.2989], ["Si", 0.625, 0.625, 0.2989], ["Si", 0.875, 0.875, 0.2989], ["Si", 0.0, 0.0, 0.2562], ["Si", 0.25, 0.25, 0.2562], ["Si", 0.0, 0.5, 0.2562], ["Si", 0.25, 0.75, 0.2562], ["Si", 0.5, 0.0, 0.2562], ["Si", 0.75, 0.25, 0.2562], ["Si", 0.5, 0.5, 0.2562], ["Si", 0.75, 0.75, 0.2562], ["Si", 0.125, 0.375, 0.2135], ["Si", 0.375, 0.125, 0.2135], ["Si", 0.125, 0.875, 0.2135], ["Si", 0.375, 0.625, 0.2135], ["Si", 0.625, 0.375, 0.2135], ["Si", 0.875, 0.125, 0.2135], ["Si", 0.625, 0.875, 0.2135], ["Si", 0.875, 0.625, 0.2135], ["Si", 0.0, 0.25, 0.1708], ["Si", 0.25, 0.0, 0.1708], ["Si", 0.0, 0.75, 0.1708], ["Si", 0.25, 0.5, 0.1708], ["Si", 0.5, 0.25, 0.1708], ["Si", 0.75, 0.0, 0.1708], ["Si", 0.5, 0.75, 0.1708], ["Si", 0.75, 0.5, 0.1708], ["Si", 0.125, 0.125, 0.1281], ["Si", 0.375, 0.375, 0.1281], ["Si", 0.125, 0.625, 0.1281], ["Si", 0.375, 0.875, 0.1281], ["Si", 0.625, 0.125, 0.1281], ["Si", 0.875, 0.375, 0.1281], ["Si", 0.625, 0.625, 0.1281], ["Si", 0.875, 0.875, 0.1281], ["Si", 0.9964, 0.0058, 0.0867], ["Si", 0.2492, 0.2507, 0.0838], ["Si", 0.0005, 0.5005, 0.083], ["Si", 0.2475, 0.7487, 0.0876], ["Si", 0.5014, 0.0003, 0.0847], ["Si", 0.7468, 0.2537, 0.0832], ["Si", 0.5066, 0.4974, 0.0849], ["Si", 0.7527, 0.7419, 0.0843], ["Si", 0.1257, 0.3759, 0.0386], ["Si", 0.3836, 0.1344, 0.0407], ["Si", 0.1199, 0.8759, 0.0476], ["Si", 0.3745, 0.6234, 0.0474], ["Si", 0.6295, 0.3811, 0.0361], ["Si", 0.871, 0.1246, 0.0415], ["Si", 0.62, 0.8622, 0.0438], ["Si", 0.8797, 0.6241, 0.0369], ["Si", 0.9782, 0.2657, 0.9983], ["Si", 0.2701, 0.9787, 0.0099], ["Si", 0.9808, 0.7855, 0.9999], ["Si", 0.2738, 0.4926, 0.0013], ["Si", 0.4792, 0.2814, 0.9941], ["Si", 0.7599, 0.9724, 0.005], ["Si", 0.4674, 0.7631, 0.0015], ["Si", 0.7793, 0.4811, 0.991], ["O", 0.4931, 0.0491, 0.8949], ["O", 0.5534, 0.49, 0.6446], ["Al", 0.5048, 0.0107, 0.6229], ["Al", 0.8671, 0.8485, 0.5029], ["Al", 0.1962, 0.9326, 0.6238], ["O", 0.1147, 0.0529, 0.598], ["O", 0.7336, 0.9343, 0.7489], ["Al", 0.6069, 0.2645, 0.5727], ["O", 0.6088, 0.3821, 0.7791], ["Al", 0.1449, 0.5245, 0.6934], ["Ga", 0.3551, 0.8457, 0.7612], ["O", 0.8419, 0.3034, 0.7749], ["O", 0.7161, 0.0278, 0.6732], ["O", 0.3366, 0.2477, 0.6201], ["Al", 0.0767, 0.7747, 0.7855], ["O", 0.0501, 0.7653, 0.9552], ["O", 0.9116, 0.0118, 0.8123], ["O", 0.6656, 0.9371, 0.8551], ["O", 0.0205, 0.413, 0.7071], ["Al", 0.313, 0.103, 0.7891], ["O", 0.9982, 0.8481, 0.7461], ["Al", 0.8173, 0.6066, 0.7958], ["Al", 0.5252, 0.7773, 0.5754], ["Ga", 0.7829, 0.1684, 0.6465], ["O", 0.2014, 0.0106, 0.9638], ["O", 0.2445, 0.5762, 0.9608], ["Al", 0.3718, 0.2053, 0.6728], ["O", 0.8765, 0.3647, 0.9808], ["Ga", 0.8819, 0.6006, 0.5039], ["O", 0.3421, 0.996, 0.6145], ["O", 0.6945, 0.293, 0.6173], ["O", 0.0184, 0.2036, 0.858], ["O", 0.6859, 0.1895, 0.8258], ["Ga", 0.913, 0.2162, 0.9031], ["O", 0.9689, 0.5581, 0.8915], ["O", 0.9123, 0.8359, 0.6416], ["O", 0.4605, 0.0693, 0.8081], ["Ga", 0.7552, 0.8686, 0.6498], ["O", 0.9716, 0.2224, 0.5312], ["O", 0.2767, 0.2089, 0.9083], ["O", 0.1702, 0.7694, 0.6217], ["Al", 0.2611, 0.5516, 0.7914], ["O", 0.9704, 0.4879, 0.4743], ["Al", 0.6094, 0.5012, 0.5218], ["O", 0.3698, 0.2473, 0.7731], ["O", 0.9692, 0.0842, 0.7258], ["O", 0.5637, 0.1083, 0.5826], ["Al", 0.4336, 0.2046, 0.9016], ["O", 0.7668, 0.5125, 0.8387], ["O", 0.9536, 0.952, 0.4723], ["Al", 0.9726, 0.3893, 0.6554], ["O", 0.2591, 0.0651, 0.5254], ["O", 0.4201, 0.5335, 0.8049], ["Ga", 0.1493, 0.871, 0.9301], ["O", 0.2358, 0.7222, 0.7653], ["O", 0.192, 0.1238, 0.8227], ["Ga", 0.979, 0.1498, 0.5855], ["Ga", 0.4989, 0.9518, 0.8459], ["Al", 0.2502, 0.7809, 0.8476], ["O", 0.0132, 0.4339, 0.8125], ["O", 0.182, 0.636, 0.8334], ["O", 0.265, 0.9895, 0.7527], ["O", 0.9582, 0.6783, 0.8096], ["O", 0.3716, 0.3847, 0.9875], ["Al", 0.8366, 0.3107, 0.5095], ["Ga", 0.7152, 0.0563, 0.5521], ["O", 0.3655, 0.8735, 0.9937], ["O", 0.8093, 0.0853, 0.8922], ["Al", 0.2839, 0.6527, 0.6214], ["O", 0.667, 0.6681, 0.7844], ["O", 0.1143, 0.2775, 0.767], ["Al", 0.7053, 0.2872, 0.7455], ["O", 0.4804, 0.705, 0.955], ["Ga", 0.6514, 0.7771, 0.7395], ["Al", 0.6959, 0.4139, 0.6533], ["Al", 0.8232, 0.503, 0.8967], ["O", 0.2851, 0.5927, 0.6731], ["Al", 0.7723, 0.0529, 0.8383], ["Al", 0.2354, 0.3733, 0.6029], ["Ga", 0.129, 0.0511, 0.7164], ["O", 0.8285, 0.0725, 0.597], ["O", 0.7725, 0.4681, 0.5217], ["O", 0.7484, 0.5311, 0.944], ["Al", 0.4869, 0.5362, 0.5938], ["O", 0.6322, 0.1333, 0.4398], ["O", 0.1282, 0.6378, 0.4426], ["Al", 0.5565, 0.5397, 0.7763], ["O", 0.87, 0.8826, 0.9878], ["Al", 0.0657, 0.0324, 0.8412], ["Al", 0.3534, 0.9299, 0.504], ["Al", 0.1257, 0.2879, 0.8236], ["Ga", 0.4328, 0.5125, 0.6882], ["O", 0.7453, 0.7313, 0.6922], ["Al", 0.8972, 0.9701, 0.7556], ["O", 0.8396, 0.4967, 0.6552], ["O", 0.4634, 0.9942, 0.472], ["O", 0.4317, 0.8675, 0.5465], ["O", 0.5377, 0.4044, 0.5618], ["O", 0.6305, 0.6277, 0.432], ["Ga", 0.2709, 0.1272, 0.5796], ["O", 0.4879, 0.0862, 0.6741], ["O", 0.9314, 0.7296, 0.5339], ["O", 0.2719, 0.8202, 0.4739], ["O", 0.1825, 0.2747, 0.5631], ["O", 0.8145, 0.3409, 0.8867], ["O", 0.9399, 0.2448, 0.635], ["O", 0.436, 0.6936, 0.6129], ["O", 0.3842, 0.3523, 0.6977], ["Ga", 0.7737, 0.34, 0.829], ["O", 0.8192, 0.2855, 0.4576], ["O", 0.3974, 0.5427, 0.8895], ["O", 0.2317, 0.1831, 0.7006], ["Al", 0.3864, 0.4356, 0.8516], ["O", 0.0228, 0.2065, 0.9492], ["O", 0.2406, 0.4055, 0.829], ["Ga", 0.1466, 0.2028, 0.5085], ["O", 0.52, 0.5951, 0.7267], ["O", 0.5224, 0.4754, 0.4776], ["O", 0.3891, 0.8362, 0.8228], ["O", 0.1215, 0.4359, 0.6381], ["O", 0.1418, 0.9273, 0.6759], ["O", 0.509, 0.8782, 0.7339], ["O", 0.1283, 0.8751, 0.827], ["O", 0.1104, 0.1245, 0.4473], ["O", 0.854, 0.5431, 0.7465], ["Al", 0.0352, 0.5669, 0.8439], ["O", 0.6757, 0.0191, 0.9661], ["Ga", 0.6566, 0.0263, 0.9119], ["Al", 0.3539, 0.6426, 0.9278], ["O", 0.2236, 0.4802, 0.7424], ["Al", 0.0478, 0.7951, 0.6651], ["O", 0.0929, 0.0026, 0.8962], ["O", 0.0299, 0.6478, 0.6882], ["O", 0.7347, 0.3048, 0.6925], ["O", 0.2702, 0.7799, 0.9022], ["O", 0.3194, 0.5088, 0.5937], ["Al", 0.9814, 0.3788, 0.7602], ["Al", 0.866, 0.612, 0.6966], ["O", 0.7405, 0.918, 0.5267], ["O", 0.2418, 0.2925, 0.4731], ["O", 0.4697, 0.2935, 0.8537], ["O", 0.5181, 0.2403, 0.9468], ["Al", 0.2576, 0.3127, 0.739], ["O", 0.8037, 0.7338, 0.4682], ["O", 0.6063, 0.8763, 0.616], ["Al", 0.5261, 0.2253, 0.8007], ["Al", 0.1574, 0.1268, 0.9272], ["Al", 0.6043, 0.0276, 0.7184], ["O", 0.7162, 0.2226, 0.5344], ["O", 0.6051, 0.1618, 0.749], ["O", 0.579, 0.6297, 0.5563]]}, "definitions": "The barrier for holes is the channel's valence edge less the insulator's, and that for electrons is the insulator's conduction edge less the channel's. By our own rule, the glass's valence edge passes over one filled level for every 20 anions, which in oxides usually puts it 0.2 to 0.7 eV under the highest, and with nitrogen can put it further. Its conduction edge passes over up to as many empty levels that are spread over fewer than ten atoms.", "run_times": ["r²SCAN and HSE06 on the channel's crystal in our DFT code (8 atoms): 26 s on 16 vCPUs (Intel Xeon).", "melt, quench and vibrations of the glass with PET-MAD, 6 runs (125 atoms): 1,809 to 3,033 s each on 4 vCPUs (AMD EPYC, Intel Xeon).", "r²SCAN relaxation of the glass in our DFT code, 6 runs (125 atoms): 130 to 569 s each on 16 vCPUs (AMD EPYC).", "levels of the glass in our DFT code, once with HSE06 and twice with dielectric-dependent PBE0, 6 runs (125 atoms): 205 to 572 s each on 16 vCPUs (AMD EPYC, Intel Xeon).", "melt and quench of the insulator on the channel with PET-MAD, 10 runs (239 atoms): 629 to 1,143 s each on 16 vCPUs (AMD EPYC, Intel Xeon).", "r²SCAN relaxation of the stack in our DFT code, 10 runs (239 atoms): 97 to 229 s each on 16 vCPUs (Intel Xeon)."]}